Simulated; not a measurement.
{"formula": "SrCuGe", "space_group": "I4_1md", "property": "orbital make-up of the electronic states", "method": {"name": "r²SCAN, with Löwdin's projections of the states", "program": "our DFT code", "known_error": "In our tests on 61 crystals, our DFT code and VASP agreed within 0.05 eV on a centre and 1 point on a share nine times in ten, but another choice of orbitals often changes a share by 10 to 60% of itself, and typically moves a centre by 0.1 eV, or by 0.3 for an early metal's d and 0.7 for a metal's p."}, "notes": ["Our DFT code projects the states on free atoms' orbitals, made orthogonal by Löwdin's method, and our own script averages over energy, so counts and shares are approximate.", "A shell's centre is the mean energy of the middle 80% of its filled states, over all its element's atoms, and its marks are the means around their 10% and 90% points. Its count includes its share of the bonds, so a formally empty shell has one too.", "Energies are from the Fermi level, and states are counted down to −12 eV, or −17 for Ge 4s and Ge 4p. A shell may have gaps between its marks, so its centre is a mean and needn't be a level. Weight in a distant band can pull a mark far out, and the centre too.", "Densities of states are of both spins, and are converged to about 5%, except beside narrow peaks and in dips. Those at the Fermi level are averaged over about 0.1 eV, so beside a steep edge they take in its tail.", "The rest of the states lies in shells that aren't named, such as most elements' outer s, or in no orbital, as between the atoms. Most metals' empty p shells aren't projected on, so their neighbours' counts and shares take in part of that weight.", "The empty d shell of Sr is projected on for the shares, and not for the counts.", "The d shell of Sr is wide enough to take in part of the neighbours' states, so its weight at the Fermi level can be too high."], "caution": "The crystal's structure or ground state is in some doubt; see the notes after the results.", "values": {"filled_shells": {"Cu 3d": {"electrons_per_atom": 9.8, "centre_eV": -3.0, "lower_mark_eV": -3.5, "upper_mark_eV": -2.3}, "Ge 4s": {"electrons_per_atom": 1.7, "centre_eV": -8.2, "lower_mark_eV": -8.9, "upper_mark_eV": -4.2}, "Ge 4p": {"electrons_per_atom": 3.8, "centre_eV": -1.89, "lower_mark_eV": -4.0, "upper_mark_eV": -0.3}}, "states_at_the_fermi_level_per_eV_per_atom": 0.42, "mean_states_per_eV_per_atom_in_ranges_from_the_fermi_level": {"−1.5 to 0 eV": 0.63, "−0.3 to 0 eV": 0.52, "0 to 0.3 eV": 0.42, "0 to 1.5 eV": 0.39}, "shares_at_the_fermi_level_percent": {"Ge 4p": 58, "Sr 4d": 23, "Cu 3d": 11, "Ge 4s": 1, "the rest": 7}, "states_at_the_fermi_level_per_eV_per_atom_of_its_element": {"Sr 4d": 0.29, "Cu 3d": 0.14, "Ge 4s": 0.012, "Ge 4p": 0.74}}, "structure": {"cell": {"a": 4.338, "c": 14.605}, "sites": [["Sr", "4a", 0, 0, 0], ["Cu", "4a", 0, 0, 0.4148], ["Ge", "4a", 0, 0, 0.5827]], "relaxed_in": "r²SCAN", "starting_structure": "a calculated one from the Alexandria database"}, "ground_state": {"method": "r²SCAN", "program": "our DFT code", "energy_above_hull_meV_per_atom": 31, "magnetic_order": "none"}, "notes_on_the_results": {"notes": ["Within 1.5 eV of the Fermi level the density of states, per eV and atom and averaged over about 0.1 eV, is highest (0.75) at −0.55 eV. It stays above half of that from −1.68 to +0.47 eV, which reaches beyond those 1.5 eV. Within 1.5 eV of the Fermi level it is lowest (0.36) at +0.55 eV.", "The remaining notes are on the crystal's structure and ground state.", "Another structure of this formula, one built by analogy with a form of SrCuSi, in space group P6_3/mmc, lies 14 meV per atom below the crystal."]}, "run_times": {"this_property": ["Our DFT code, r²SCAN single point with density of states, 2 runs (6 atoms, 9×9×9 k-mesh, 16×16×16 k-mesh for the density of states): 21 to 32 s each on 16 vCPUs (AMD EPYC).", "Of these, the runs added for the analysis of the shells (methods run: r²SCAN) used 5.6 vCPU-minutes.", "Of these, the runs added for the analysis of the Fermi level (methods run: r²SCAN) used 8.5 vCPU-minutes.", "A calculation may also rest on runs that weren't added for it."]}}